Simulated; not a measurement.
{"formula": "YPt4Au", "space_group": "F-43m", "property": "relaxed structure and formation energy", "method": {"name": "r²SCAN", "program": "our DFT code", "known_error": "On alloys and other crystals with few anions or none in our tests, it missed measured formation enthalpies by 0.05 eV per atom and volumes by 1.5% on average. Its competing phases and elements may have used one too. Put on one zero, their energies agreed within 0.13 meV per atom in nine of ten, but about one magnetic run in fifty ended in another state."}, "notes": ["A learned potential took the relaxation's first steps, and DFT finished it. No distortion of lower symmetry was looked for, except any that an order of spins or orbitals brings, so the crystal may be unstable against one.", "The values with spin–orbit coupling rest on a further run, with no atom moved. All the others leave it out. In our tests on six compounds, our DFT code and VASP differed by 0.01 eV per atom on average in the coupling's effect on the formation energy.", "The hull is built from a list of measured and predicted phases of these elements, in the same method. Most of those were relaxed by a learned potential and then loosely by DFT, which in a few left the potential's cell as it was.", "In our tests the cohesive energies of 22 transition metals missed by 0.4 eV per atom on average, and a compound carries its elements' errors in proportion.", "The states at the Fermi level are averaged over about 0.1 eV.", "The formation energy is relative to hcp Y (ferromagnetic in r²SCAN, unlike the real metal; the moments lower it by about 40 meV per atom), fcc Pt and fcc Au.", "Our list of phases has no other structure of this formula, so none was compared."], "structure": {"cell": {"a": 7.518}, "sites": [["Y", "4a", 0, 0, 0], ["Pt", "16e", 0.6245, 0.6245, 0.6245], ["Au", "4c", 0.25, 0.25, 0.25]], "relaxed_in": "r²SCAN", "before_relaxation": {"source": "a calculated one from the Alexandria database", "space_group": "F-43m", "cell": {"a": 7.578}, "sites": [["Y", "4a", 0, 0, 0], ["Pt", "16e", 0.6245, 0.6245, 0.6245], ["Au", "4c", 0.25, 0.25, 0.25]]}}, "values": {"formation_energy_eV_per_atom": -0.78, "energy_above_hull_meV_per_atom": 0, "cohesive_energy_eV_per_atom": 5.82, "band_gap_eV": 0.0, "states_at_fermi_level_per_eV_per_atom": 0.47, "unenhanced_sommerfeld_coefficient_mJ_per_K2_per_mol_of_atoms": 1.1, "density_g_per_cm3": 16.67, "volume_Å3_per_atom": 17.7, "magnetic_order": "none", "formation_energy_with_spin_orbit_eV_per_atom": -0.753, "band_gap_with_spin_orbit_eV": 0.0, "states_at_fermi_level_with_spin_orbit_per_eV_per_atom": 0.57, "dimensions_of_bonding": 3, "is_polar": false, "nearest_neighbours_Å": {"Pt–Pt": 2.65, "Pt–Au": 3.12, "Y–Pt": 3.12}, "neighbours": {"Y": "12 Pt at 3.12 Å and 4 Au at 3.26 Å", "Pt": "6 Pt (3 at 2.65 and 3 at 2.67 Å), 3 Au at 3.12 Å and 3 Y at 3.12 Å [icosahedron]", "Au": "12 Pt at 3.12 Å and 4 Y at 3.26 Å"}, "lowest_mixture_of_other_formulas": [{"formula": "YPt5", "space_group": "P6/mmm", "share_of_atoms": 0.5, "formation_energy_eV_per_atom": -0.741, "structure_is_by_analogy": true}, {"formula": "YPt3", "space_group": "Pm-3m", "share_of_atoms": 0.333, "formation_energy_eV_per_atom": -1.057, "structure_is_from": "the Materials Project"}, {"formula": "Au", "share_of_atoms": 0.167}], "energy_above_that_mixture_meV_per_atom": -58}, "notes_on_the_results": {"notes": ["The relaxed crystal is itself among the listed phases, one from Alexandria.", "No lower state came from starting with parallel spins."]}, "run_times": {"relaxation_and_ground_state": ["The learned potential PET-MAD, first guess at the structure, which DFT may not use (6 atoms): 12 s on 4 vCPUs (AMD EPYC).", "Our DFT code, r²SCAN single point, 5 runs (6 atoms): from 5 s (7×7×7 k-mesh, light settings) to 9 s (7×7×7 k-mesh, spin-polarised, light settings) on 4 vCPUs (AMD EPYC), summing to 36 s.", "Our DFT code, r²SCAN relaxation (6 atoms, 7×7×7 k-mesh, 4 steps): 15 s on 4 vCPUs (AMD EPYC).", "Our DFT code, r²SCAN single point with band energies (6 atoms, 432 k-points, bands at 83 k-points): 23 s on 4 vCPUs (AMD EPYC).", "Our DFT code, r²SCAN single point with density of states (6 atoms, 6×6×6 k-mesh, 12×12×12 k-mesh for the density of states): 9 s on 4 vCPUs (AMD EPYC).", "Our DFT code, r²SCAN+SOC single point with density of states (6 atoms, 6×6×6 k-mesh, 12×12×12 k-mesh for the density of states): 16 s on 16 vCPUs (AMD EPYC).", "Together these used 11 vCPU-minutes."]}}